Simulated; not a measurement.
{"formula": "BaPt2Ge2", "space_group": "C2/m", "property": "plasma frequency and Fermi velocity", "method": {"name": "r²SCAN", "program": "The DFT code and BoltzTraP2 26.3.1", "known_error": "In our tests on 28 metals, its plasma frequencies missed the measured ones by 13% in the median and were mostly too high, most of all in the magnets Fe and FeSn, at 1.7 and 2.6 times the measured."}, "notes": ["BoltzTraP2 interpolated the bands from 498 irreducible k-points. The sums over the Fermi surface are at 300 K, without spin–orbit coupling. The plasma frequency is Drude's, unscreened. All electrons are taken to have one mean free path λ, which isn't calculated. Correlations that make electrons heavier are left out."], "values": {"plasma_frequency_eV": 3.0, "rms_fermi_velocity_1e5_m_per_s": 5.04, "resistivity_times_mean_free_path_1e-16_ohm_m2": 29.8, "lowest_plasma_frequency_eV": 2.81, "highest_plasma_frequency_eV": 3.11, "resistivity_times_mean_free_path_along_best_axis_1e-16_ohm_m2": 26.6, "resistivity_times_mean_free_path_along_worst_axis_1e-16_ohm_m2": 32.3}, "structure": {"cell": {"a": 5.712, "b": 7.078, "c": 6.228, "beta": 113.08}, "sites": [["Ba", "2a", 0, 0, 0], ["Pt", "4h", 0, 0.2089, 0.5], ["Ge", "4i", 0.3781, 0, 0.6695]], "relaxed_in": "r²SCAN", "starting_structure": "a calculated one from the Alexandria database"}, "ground_state": {"method": "r²SCAN", "program": "dft", "energy_above_hull_meV_per_atom": 24, "magnetic_order": "none"}, "notes_on_the_results": {"notes": ["The plasma frequency is 3.11 eV at 11° from the normal to the ab plane, 3.08 along b and 2.81 at 11° from a, with a root mean square of 3.00. On their own k-mesh, these sums have 0.31 states per eV and atom at the Fermi level.", "The resistivity times λ is 26.6 × 10⁻¹⁶ Ω m² along b, 31.1 at 3° from the normal to the ab plane and 32.3 at 3° from a, with a harmonic mean of 29.8.", "The remaining notes are on the crystal's structure and ground state.", "The crystal lies 24 meV per atom above another structure of this formula, one from OQMD in space group C2/c."]}, "run_times": {"this_property": ["r²SCAN single point with band energies (5 atoms, 384 k-points, bands at 196 k-points): 29 s on 4 vCPUs (Intel Xeon).", "r²SCAN single point with band energies, 2 runs (5 atoms, 384 k-points): 8 s (bands at 498 k-points) and 13 s (bands at 320 k-points) on 16 vCPUs (Intel Xeon).", "BoltzTraP2, band interpolation and Boltzmann transport, 2 runs (5 atoms, 4 bands): 5 s (196 irreducible k-points) and 5 s (498 irreducible k-points) on 4 vCPUs (Intel Xeon).", "Together these used 8.2 vCPU-minutes."]}}